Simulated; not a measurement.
{"formula": "YMgAuZn", "space_group": "F-43m", "property": "optical response and colour of a metal", "method": {"name": "r²SCAN", "program": "dft", "known_error": "In our tests on 21 metals, its reflectance near 633 nm missed the measured one by 4 percentage points in the median, but by 19 to 28 in copper, TiN and AuAl₂, and in an earlier test by 38 in VN."}, "notes": ["The spectrum is that of independent particles, without local fields or spin–orbit coupling. The free electrons' damping isn't calculated, but taken as 0.1 eV. The transitions between bands are smeared by 0.1 eV, and their lifetimes, which would smooth peaks and dips, are left out.", "A reflectance is a flat surface's at normal incidence, and the colour is that of its mirror reflection in daylight. They and ε are means over polarisations. The film is free-standing and has that mean ε, and the sunlight is AM1.5G. The sphere is far smaller than the wavelength, and a value for a range is a mean over photon energy. The dip is the lowest clear local minimum from 390 to 750 nm, and its place is only rough.", "r²SCAN puts the filled d bands of Au too high, so any transitions from them begin too low, in a true metal by some tenths of an eV.", "The lowest plasmon is taken as the first energy at which ε₁ rises through zero with an ε₂ under 2, or under 5 if that zero is sharp. The strongest peak of energy loss can lie far higher. Over 8 eV ε₁ often grazes zero, so the plasmon can be many eV wide, and another zero could have counted. Its energy hasn't been tested against measurement."], "structure": {"cell": {"a": 6.842}, "sites": [["Y", "4a", 0, 0, 0], ["Mg", "4b", 0.5, 0.5, 0.5], ["Au", "4c", 0.25, 0.25, 0.25], ["Zn", "4d", 0.75, 0.75, 0.75]], "relaxed_in": "r²SCAN", "starting_structure": "a calculated one from the Alexandria database"}, "values": {"unscreened_plasma_energy_of_free_electrons_eV": 5.4, "lowest_plasmon_eV": 12.79, "interband_onset_eV": null, "reflectance_percent": {"450 nm": 48, "550 nm": 39, "633 nm": 55, "650 nm": 57}, "permittivity_at_633_nm": {"ε1": -4.9, "ε2": 9.8}, "dip_in_reflectance": {"wavelength_nm": 540, "reflectance_percent": 39}, "interband_ε2": {"0.5 eV": 56, "0.75 eV": 43, "1 eV": 30, "1.25 eV": 24, "1.5 eV": 17, "2 eV": 9.1, "3 eV": 12, "5 eV": 5.9}, "plasmonic_quality_−ε1/ε2_at_633_nm": 0.5, "colour_CIELAB": {"L*": 72, "a*": 11, "b*": -5, "C*": 12}, "sunlight_absorbed_by_an_opaque_piece_percent": 38, "daylight_through_a_10_nm_film_percent": 40, "absorption_of_a_small_sphere_in_water_um2_per_um3": {"400 to 700 nm": 21, "700 to 1350 nm": 5.7}, "mean_interband_ε2_from_800_to_2500_nm": 33}, "ground_state": {"method": "r²SCAN", "program": "dft", "energy_above_hull_meV_per_atom": 24, "magnetic_order": "none"}, "notes_on_the_results": {"notes": ["The mean ε₁ first rises through zero at 2.21 eV, but with an ε₂ of 9.0 that is too damped to count as a plasmon. The lowest zero that is sharp, or has little loss, is the plasmon at 12.79 eV.", "Up to 8 eV, the mean ε₂ of the transitions between bands has local peaks of 55 at 0.6 eV, 14 at 2.6 eV and 5.4 at 7.5 eV. It is already over 1 at 0.3 eV, the lowest energy that is looked at, so no onset is given. A clear window, in which it stays under 1 just above the plasmon, is looked for only where the plasmon lies under 5 eV.", "Between 0.5 and 5 eV, a small sphere of it in water absorbs with its most prominent peak at 4.52 eV, where its cross-section for each volume is 90 μm² per μm³ and ε is −2.1 + 5.0i. The sphere's plasmon needs ε₁ near −3.5 and a small ε₂."]}, "run_times": {"this_property": ["r²SCAN single point with independent-particle optics (4 atoms, 9×9×9 k-mesh, 56 bands, k·p interpolation between the k-points): 25 s on 4 vCPUs (AMD EPYC)."]}}